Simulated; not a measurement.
{"formula": "CsRbSrF4", "space_group": "I4mm", "property": "orbital make-up of the electronic states", "method": {"name": "r²SCAN, with Löwdin's projections of the states", "program": "our DFT code", "known_error": "In our tests on 61 crystals, our DFT code and VASP agreed within 0.05 eV on a centre and 1 point on a share nine times in ten, but another choice of orbitals often changes a share by 10 to 60% of itself, and typically moves a centre by 0.1 eV, or by 0.3 for an early metal's d and 0.7 for a metal's p."}, "notes": ["Our DFT code projects the states on free atoms' orbitals, made orthogonal by Löwdin's method, and our own script averages over energy, so counts and shares are approximate.", "A shell's centre is the mean energy of the middle 80% of its filled states, over all its element's atoms, and its marks are the means around their 10% and 90% points. Its count includes its share of the bonds, so a formally empty shell has one too.", "What a shell has below the lowest energy that is counted, as in the 2s bands of N, O and F, is left out, so its count can be short.", "Energies are from the valence-band top, and states are counted down to −12 eV, or −17 for Cs 5p and Rb 4p. A shell may have gaps between its marks, so its centre is a mean and needn't be a level. Weight in a distant band can pull a mark far out, and the centre too.", "The shares of the highest filled and the lowest empty state are means over any states that are degenerate with them. Those within 0.3 eV can differ, since a flatter band nearby can outweigh that state.", "The empty d shell of Sr is projected on for the shares, and not for the counts.", "The empty d shell of Cs isn't projected on, so the other atoms' shares take in part of that weight.", "The d shell of Sr is wide enough to take in part of the neighbours' states, so its weight in the filled states can be too high.", "These states are calculated without spin–orbit coupling, which would split Cs 5p and Rb 4p.", "The remaining notes are on the crystal's structure and ground state.", "The gap of a halide in r²SCAN is typically 25 to 35% too narrow, by our tests."], "caution": "Some of these results are doubtful; see the notes after them.", "values": {"filled_shells": {"Cs 5p": {"electrons_per_atom": 5.9, "centre_eV": -5.14, "lower_mark_eV": -5.3, "upper_mark_eV": -4.7}, "Rb 4p": {"electrons_per_atom": 6.0, "centre_eV": -7.76, "lower_mark_eV": -7.8, "upper_mark_eV": -7.7}, "F 2p": {"electrons_per_atom": 5.8, "centre_eV": -0.73, "lower_mark_eV": -1.5, "upper_mark_eV": -0.1}}, "shares_within_0.3_eV_of_the_valence_band_top_percent": {"F 2p": 96, "Sr 4d": 1, "the rest": 3}, "shares_within_0.3_eV_of_the_conduction_band_bottom_percent": {"F 2p": 1, "Sr 4d": 1, "the rest": 98}, "shares_of_the_highest_filled_state_percent": {"F 2p": 95, "the rest": 5}, "shares_of_the_lowest_empty_state_percent": {"Sr 4d": 1, "the rest": 99}}, "structure": {"cell": {"a": 4.711, "c": 14.573}, "sites": [["Cs", "2a", 0, 0, 0], ["Rb", "2a", 0, 0, 0.2939], ["Sr", "2a", 0, 0, 0.648], ["F", "2a", 0, 0, 0.4823], ["F", "2a", 0, 0, 0.8106], ["F", "4b", 0, 0.5, 0.1538]], "relaxed_in": "r²SCAN", "starting_structure": "a calculated one from the Alexandria database"}, "ground_state": {"method": "r²SCAN", "program": "our DFT code", "energy_above_hull_meV_per_atom": 47, "magnetic_order": "none"}, "notes_on_the_results": {"notes": ["The highest energy at which Cs 5p holds most of the states is −4.97 eV, and the next band begins 3.05 eV above that. The highest energy at which Rb 4p holds most of the states is −7.72 eV, and the next band begins 2.35 eV above that.", "The rest of the states lies in shells that aren't named, such as most elements' outer s, or in no orbital, as between the atoms. At the conduction-band bottom it is so large that the named shells are a poor description. Most metals' empty p shells aren't projected on, so their neighbours' counts and shares take in part of that weight."]}, "run_times": {"this_property": ["Our DFT code, r²SCAN single point with density of states, 2 runs (7 atoms, 6×6×6 k-mesh, 13×13×13 k-mesh for the density of states): 16 to 29 s each on 16 vCPUs (Intel Xeon).", "Of these, the runs added for the analysis of the shells (methods run: r²SCAN) used 7.7 vCPU-minutes.", "Of these, the runs added for the analysis of the band edges (methods run: r²SCAN) used 4.3 vCPU-minutes.", "A calculation may also rest on runs that weren't added for it."]}}